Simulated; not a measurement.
{"formula": "MnPd", "space_group": "P4/mmm", "property": "surface energy and work function", "of": {"face": "(1 0 0)", "termination": "half a plane of Mn, with Pd at 1.42 Å beneath it as cut"}, "method": {"name": "r²SCAN on a slab", "program": "dft", "known_error": "In our r²SCAN tests on four faces of Fe and Ni, work functions were 0.25 to 1.0 eV too low, and Fe's mean surface energy matched measurement; other magnets' are untested."}, "notes": ["The slab was started in the crystal's magnetic order, and no other was tried at the face.", "The surface stress is rough: in our test on one face of a metal, it went from 0.8 to 1.9 N/m with the mesh and the thickness.", "The moments are sizes, for each element's outermost atoms, however deep those lie. Each is within a sphere whose radius is about 0.4 of its atom's shortest bond, so a change in that bond at the face changes the value by that alone.", "The cut leaves half of one plane on each side, and a face that ends in a whole plane can have very different values.", "The cut breaks 38.8 Mn–Pd (2.71 Å), 14.5 Mn–Mn (2.85 Å) and 9.7 Pd–Pd (2.85 Å) bonds per nm², for the two new faces together.", "The slab is bare and stoichiometric. A learned potential (PET-OMat) chose its cut and starting positions, from which r²SCAN relaxed it. A reconstruction may have been missed, and no other thickness was tried.", "The remaining notes are on the crystal's structure and ground state.", "r²SCAN can give a metal moments that are too large, or that the real one lacks, and can choose the wrong order.", "r²SCAN's large moments on Mn made several metals' volumes over 5% too large in our tests."], "values": {"surface_energy_J_per_m2": 1.98, "work_function_eV": 3.66, "tensile_surface_stress_averaged_over_directions_N_per_m": 1.6, "outer_atoms_move_out_from_slab_middle_A": {"Mn": -0.1}, "moment_within_spheres_of_topmost_atoms_μB": {"Mn": 4.33}, "their_moment_within_spheres_in_the_crystal_μB": {"Mn": 4.12}}, "structure": {"cell": {"a": 2.847, "c": 3.626}, "sites": [["Mn", "1a", 0, 0, 0], ["Pd", "1d", 0.5, 0.5, 0.5]], "relaxed_in": "r²SCAN", "starting_structure": "a measured one from the Crystallography Open Database", "slab": {"atoms": 32, "thickness_A": 11.4, "surface_cell": {"a": 3.63, "b": 11.39, "gamma": 90.0}}}, "ground_state": {"method": "r²SCAN", "program": "dft", "energy_above_hull_meV_per_atom": 0, "magnetic_order": "antiferromagnetic"}, "notes_on_the_results": {"notes": ["Another cut of this face gives 1.92 J/m², as the mean of its two sides."]}, "run_times": {"this_property": ["The learned potential PET-OMat, first guess at the structure, which DFT may not use (4 atoms): 8 s on 4 vCPUs (AMD EPYC).", "The learned potential PET-OMat, screening and relaxations of candidate slabs, 3 runs (at most 96 atoms): from 24 s (1 face) to 1.8 min (12 faces) on 16 vCPUs (AMD EPYC), summing to 2.6 min.", "r²SCAN relaxation in a fixed cell, 5 runs (spin-polarised, cell with vacuum): from 98 s (16 atoms, 81 k-points, 3 steps) to 20 min (32 atoms, 40 k-points, 4 steps) on 16 vCPUs (AMD EPYC), summing to 32 min.", "r²SCAN single point, 7 runs (spin-polarised): from 45 s (8 atoms, 1,800 k-points) to 8.5 min (32 atoms, 75 k-points, cell with vacuum) on 16 vCPUs (AMD EPYC), summing to 22 min.", "r²SCAN single point, 3 runs (4 atoms, spin-polarised): from 31 s (3,528 k-points) to 82 s (3,450 k-points) on 4 vCPUs (AMD EPYC), summing to 3.1 min.", "Together these used 15 vCPU-hours.", "These runs were for 5 cuts of its faces together."]}}